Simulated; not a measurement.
{"formula": "SrIr2", "space_group": "Fd-3m", "property": "surface energy and work function", "of": {"face": "(1 0 0)", "termination": "half a plane of Ir, with Sr at 0.96 Å beneath it as cut"}, "method": {"name": "r²SCAN on a slab", "program": "dft", "known_error": "In our r²SCAN tests on four faces of Fe and Ni, work functions were 0.25 to 1.0 eV too low, and Fe's mean surface energy matched measurement; other magnets' are untested."}, "notes": ["Those differ slightly, which adds to the error of any difference between the runs, and can by itself fail a check.", "The slab was started in the crystal's magnetic order, and no other was tried at the face.", "The surface stress is rough: in our test on one face of a metal, it went from 0.8 to 1.9 N/m with the mesh and the thickness.", "The cut leaves half of one plane on each side, and a face that ends in a whole plane can have very different values.", "The cut breaks 33.7 Sr–Ir (3.19 Å), 13.5 Ir–Ir (2.72 Å) and 6.7 Sr–Sr (3.33 Å) bonds per nm², for the two new faces together.", "The slab is bare and stoichiometric. A learned potential (PET-OMat) chose its cut and starting positions, from which r²SCAN relaxed it. A reconstruction may have been missed, and no other thickness was tried.", "The values leave out spin–orbit coupling.", "The remaining notes are on the crystal's structure and ground state.", "A real form can lie above another if it is made at high pressure or temperature. DFT can also misrank two forms, as r²SCAN puts rutile above anatase, and hcp Co above bcc."], "caution": "The crystal's structure or ground state is in some doubt; see the notes after the results.", "structure": {"origin_choice": 2, "cell": {"a": 7.7}, "sites": [["Sr", "8a", 0.125, 0.125, 0.125], ["Ir", "16d", 0.5, 0.5, 0.5]], "relaxed_in": "r²SCAN", "starting_structure": "a calculated one from the Materials Project", "slab": {"atoms": 36, "thickness_A": 11.6, "surface_cell": {"a": 5.44, "b": 10.89, "gamma": 90.0}}}, "values": {"surface_energy_J_per_m2": 1.42, "work_function_eV": 3.27, "tensile_surface_stress_averaged_over_directions_N_per_m": 1.7, "outer_atoms_move_out_from_slab_middle_A": {"Ir": -0.41}}, "ground_state": {"method": "r²SCAN", "program": "dft", "energy_above_hull_meV_per_atom": 52, "magnetic_order": "ferromagnetic"}, "notes_on_the_results": {"notes": ["Another cut of this face gives 1.59 J/m², as the mean of its two sides.", "The remaining notes are on the crystal's structure and ground state.", "The crystal lies 52 meV per atom above another structure of this formula, one from our own calculations in space group P4_132.", "DFT often gives a metal weak moments that the real one lacks, so this one's may not be real.", "Spin–orbit coupling takes the ground state's density of states at the Fermi level from 0.63 to 0.91 per eV per atom. So large a change may come from a sharp peak, and is then unreliable.", "Spin–orbit coupling takes the ground state's largest spin moment from 0.26 to 0.15 μB."]}, "run_times": {"this_property": ["The learned potential PET-OMat, first guess at the structure, which DFT may not use (6 atoms): 7 s on 4 vCPUs (AMD EPYC).", "The learned potential PET-OMat, screening and relaxations of candidate slabs, 3 runs (at most 96 atoms): from 45 s (1 face) to 3.0 min (7 faces) on 16 vCPUs (AMD EPYC), summing to 5.1 min.", "r²SCAN relaxation in a fixed cell, 6 runs (spin-polarised, cell with vacuum): from 56 s (18 atoms, 49 k-points, 4 steps) to 13 min (30 atoms, 28 k-points, 6 steps) on 16 vCPUs (AMD EPYC), summing to 23 min.", "r²SCAN single point, 2 runs (spin-polarised, cell with vacuum): 2.6 min (18 atoms, 100 k-points) and 6.5 min (36 atoms, 50 k-points) on 16 vCPUs (AMD EPYC).", "r²SCAN single point, 3 runs (6 atoms, spin-polarised): from 72 s (1,500 k-points) to 2.1 min (1,680 k-points) on 4 vCPUs (AMD EPYC), summing to 4.8 min.", "r²SCAN single point, 7 runs (spin-polarised): from 59 s (18 atoms, 100 k-points, cell with vacuum) to 7.7 min (30 atoms, 60 k-points, cell with vacuum) on 16 vCPUs (AMD EPYC), summing to 24 min.", "r²SCAN relaxation in a fixed cell (60 atoms, 16 k-points, spin-polarised, cell with vacuum, 10 steps): 3.8 h on 16 vCPUs (AMD EPYC).", "Together these used 77 vCPU-hours.", "These runs were for 6 cuts of its faces together."]}}